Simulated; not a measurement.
{"material": "amorphous In₄₀Ga₃₂Zn₂₈ oxide", "family": "amorphous oxide semiconductors", "design": {"base": "Ga", "second": "In", "second_percent": 40, "third": "Zn", "third_percent": 28, "fourth": null, "fourth_percent": 0}, "nominal_atomic_percent": {"Ga": 13.56, "In": 16.95, "O": 57.63, "Zn": 11.86}, "method": "One cell of this glass, which learned potentials quenched from the melt and DFT then relaxed. One cell's values scatter about the glass's. Springs kept the hot anions from pairing. So fast a quench leaves more disorder than a real glass has, and the composition may really crystallise or unmix. VASP then calculated the cells in r²SCAN+rVV10 at one k-point, without spin. A cell counts as relaxed if no force is over 0.15 eV/Å. A learned potential proposes how the ions follow a strain or a field, and directions in which it slides are pinned. That can leave one cell's modulus a fifth too high. The moduli are Voigt's averages, an upper bound. Neighbours are counted within 1.32 times the cation's usual distance to its three nearest anions, and their means are over the cations. The mean bond length averages each kind of bond's median. The formation energy is from the elements' crystals and molecules, whose runs had their own cutoff and k-meshes, with no correction. The electrons' responses are plain r²SCAN's. ε∞ is from our DFT code, by perturbation theory on a 3×3×3 mesh, with the cells as VASP had relaxed them. The ions' part of κ is VASP's, with Born charges from a finite field at one k-point. The spectrum is VASP's, of independent electrons on a 3×3×3 mesh, with the empty bands raised by HSE06's shift. Tauc's line is fitted where α is 30,000 to 200,000 per cm, and no gap is given where it ends well below the cells' lowest transitions. The index is at 633 nm, from our DFT code's ε∞, with that spectrum's dispersion.", "check_against_measurements": {"summary": "Against measurements on dense films and bulk glasses of oxides and oxynitrides, this method's mean error, and its root-mean-square error in a change, were: density 1% low and 5% (45 cases); Young's modulus 18% low and 21% (29 cases); index 1% high and 3% (34 cases); dielectric constant κ 3% low and 37% (76 cases); Tauc gap 13% low and 23% (31 cases, and 1 with no value). Over amorphous materials of all sorts, they were 1% high and 2% for 50 bond lengths, and 1% high and 13% for 53 coordination numbers. No formation energy or thermal conductivity was compared. Those cases had ε∞ from VASP's finite field at one k-point, so the index and κ with our DFT code's ε∞ haven't been compared with measurements.", "properties": {"density": {"bar": "met", "least_change_taken_as_resolved": "12%"}, "Young's modulus": {"bar": "missed, with an error in a change of 21% (23% among films), against a bar of 11% and 64% for predicting no change", "least_change_taken_as_resolved": "26%"}, "refractive index": {"bar": "missed, with an error in a change of 4.1% among films, against a bar of 3.5% and 19% for predicting no change", "least_change_taken_as_resolved": "7%"}, "dielectric constant κ": {"bar": "missed, with an error in a change of 37% (45% among films), against a bar of 15% and 90% for predicting no change", "least_change_taken_as_resolved": "57%"}, "mean bond length": {"bar": "missed, with an error in a change of 2.7% among films, against a bar of 2% and 22% for predicting no change", "least_change_taken_as_resolved": "4%"}, "mean coordination number": {"bar": "missed, with an error in a change of 13% (15% among films), against a bar of 10% and 69% for predicting no change", "least_change_taken_as_resolved": "17%"}}}, "atoms_in_the_cell": {"Ga": 13, "In": 17, "O": 57, "Zn": 12}, "density_g_per_cm3": 6.194, "youngs_modulus_gpa": 115.727, "mean_coordination": 4.905, "mean_bond_length_angstrom": 2.054, "formation_energy_ev_per_atom": -1.817, "static_dielectric_constant": 13.795, "refractive_index": 2.097, "bulk_modulus_gpa": 114.688, "shear_modulus_gpa": 43.447, "electronic_dielectric_constant": 4.183, "hse06_gap_between_levels_at_gamma_ev": 2.407, "failures": [], "structure_from_the_learned_potential": {"cubic_cell_side_angstrom": 10.686, "positions_angstrom": {"Ga": [[6.717, 5.904, 2.516], [0.105, 5.957, 4.952], [3.266, 8.059, 5.98], [1.162, 7.807, 10.168], [9.455, 0.188, 1.675], [1.408, 3.174, 9.172], [7.98, 3.546, 8.606], [4.453, 7.874, 9.347], [4.896, 10.356, 10.396], [10.106, 5.572, 9.43], [5.278, 6.012, 7.117], [2.999, 5.437, 4.096], [3.676, 10.283, 2.396]], "In": [[0.279, 8.423, 6.993], [1.022, 0.578, 4.243], [8.976, 3.142, 3.659], [2.404, 0.111, 7.984], [5.89, 3.355, 4.698], [2.217, 5.731, 7.767], [5.055, 7.995, 3.577], [8.626, 0.849, 6.084], [1.233, 0.123, 0.226], [1.234, 7.993, 2.762], [3.429, 5.401, 0.808], [3.162, 2.945, 6.312], [6.855, 0.586, 3.249], [8.952, 8.533, 3.948], [7.856, 6.032, 5.499], [8.871, 10.405, 8.933], [5.66, 1.343, 7.973]], "O": [[5.102, 4.22, 0.184], [0.46, 0.785, 2.13], [5.594, 2.193, 2.565], [3.071, 8.785, 3.25], [6.312, 4.886, 6.064], [3.857, 3.794, 4.34], [2.573, 3.542, 1.521], [5.468, 9.869, 2.632], [7.507, 2.045, 4.755], [0.209, 9.355, 4.112], [7.76, 3.507, 10.504], [4.063, 6.673, 4.974], [6.218, 3.312, 8.25], [7.711, 6.386, 1.027], [2.571, 4.549, 9.583], [8.987, 2.396, 7.586], [1.092, 9.359, 9.092], [3.355, 0.073, 0.681], [8.384, 1.612, 2.183], [9.516, 7.34, 5.77], [9.475, 4.632, 5.323], [4.208, 9.786, 8.736], [2.084, 9.348, 6.445], [10.446, 3.783, 9.742], [3.94, 4.675, 7.228], [1.336, 1.385, 9.308], [9.625, 0.725, 10.572], [0.84, 8.898, 0.983], [7.702, 10.002, 4.824], [6.694, 7.408, 6.762], [2.231, 6.108, 2.494], [2.978, 7.198, 10.311], [3.047, 0.913, 3.513], [1.513, 6.807, 5.932], [6.051, 1.032, 10.159], [4.721, 9.254, 5.454], [8.435, 8.502, 9.59], [1.322, 3.731, 7.321], [4.965, 6.282, 2.267], [8.4, 9.421, 2.032], [10.195, 6.787, 3.282], [3.816, 7.263, 7.599], [1.328, 4.599, 4.434], [7.299, 4.499, 3.478], [7.137, 7.266, 3.814], [0.526, 6.772, 8.462], [2.17, 1.147, 6.006], [0.02, 6.443, 0.231], [5.748, 6.406, 9.03], [10.212, 1.876, 4.941], [9.879, 10.2, 7.135], [7.173, 10.668, 7.539], [3.679, 1.975, 8.265], [5.01, 1.738, 5.876], [8.47, 5.429, 8.586], [9.961, 3.998, 2.018], [5.582, 8.663, 0.015]], "Zn": [[9.553, 5.905, 1.65], [3.88, 0.295, 5.237], [6.497, 9.269, 6.281], [10.386, 3.224, 6.451], [9.437, 2.778, 0.47], [7.446, 8.406, 0.602], [6.191, 2.566, 0.698], [7.543, 7.258, 8.504], [3.708, 2.591, 2.642], [6.683, 5.262, 10.379], [1.116, 4.205, 2.484], [4.414, 3.734, 9.065]]}}, "structure_relaxed_by_dft": {"cubic_cell_side_angstrom": 10.688, "positions_angstrom": {"Ga": [[6.717, 5.909, 2.518], [0.1, 5.954, 4.956], [3.276, 8.07, 5.988], [1.16, 7.807, 10.172], [9.458, 0.19, 1.681], [1.411, 3.172, 9.177], [7.982, 3.548, 8.607], [4.456, 7.873, 9.35], [4.905, 10.363, 10.39], [10.11, 5.571, 9.426], [5.286, 6.0, 7.126], [2.996, 5.441, 4.108], [3.678, 10.292, 2.389]], "In": [[0.277, 8.428, 6.985], [1.027, 0.578, 4.248], [8.983, 3.146, 3.666], [2.401, 0.114, 7.979], [5.89, 3.354, 4.678], [2.22, 5.733, 7.767], [5.059, 8.003, 3.583], [8.63, 0.85, 6.084], [1.227, 0.123, 0.226], [1.234, 7.993, 2.772], [3.427, 5.405, 0.814], [3.16, 2.951, 6.303], [6.852, 0.588, 3.261], [8.954, 8.535, 3.954], [7.859, 6.036, 5.52], [8.875, 10.413, 8.935], [5.655, 1.342, 7.968]], "O": [[5.1, 4.223, 0.205], [0.468, 0.796, 2.139], [5.59, 2.187, 2.57], [3.071, 8.791, 3.253], [6.313, 4.876, 6.051], [3.857, 3.793, 4.332], [2.565, 3.544, 1.506], [5.475, 9.872, 2.624], [7.508, 2.047, 4.763], [0.208, 9.357, 4.121], [7.764, 3.514, 10.51], [4.075, 6.681, 4.975], [6.212, 3.311, 8.254], [7.712, 6.389, 1.022], [2.574, 4.563, 9.588], [8.988, 2.388, 7.585], [1.094, 9.37, 9.094], [3.352, 0.079, 0.669], [8.381, 1.615, 2.194], [9.518, 7.344, 5.778], [9.466, 4.629, 5.327], [4.213, 9.795, 8.723], [2.078, 9.356, 6.442], [10.444, 3.778, 9.744], [3.936, 4.671, 7.223], [1.34, 1.38, 9.31], [9.63, 0.722, 10.575], [0.844, 8.904, 0.993], [7.709, 10.007, 4.825], [6.697, 7.407, 6.772], [2.223, 6.105, 2.5], [2.979, 7.202, 10.325], [3.046, 0.916, 3.516], [1.524, 6.805, 5.924], [6.071, 1.035, 10.155], [4.731, 9.263, 5.457], [8.451, 8.51, 9.593], [1.324, 3.741, 7.325], [4.956, 6.289, 2.269], [8.408, 9.414, 2.041], [10.193, 6.791, 3.288], [3.817, 7.263, 7.606], [1.325, 4.583, 4.445], [7.306, 4.489, 3.463], [7.14, 7.266, 3.823], [0.528, 6.781, 8.459], [2.166, 1.153, 6.007], [0.013, 6.445, 0.235], [5.752, 6.394, 9.035], [10.215, 1.876, 4.938], [9.879, 10.198, 7.137], [7.177, 10.676, 7.545], [3.675, 1.98, 8.263], [5.014, 1.745, 5.877], [8.476, 5.432, 8.554], [9.964, 3.997, 2.021], [5.596, 8.665, 0.003]], "Zn": [[9.548, 5.905, 1.656], [3.89, 0.301, 5.233], [6.507, 9.273, 6.292], [10.399, 3.224, 6.447], [9.437, 2.773, 0.483], [7.46, 8.41, 0.603], [6.191, 2.57, 0.703], [7.549, 7.261, 8.518], [3.699, 2.588, 2.627], [6.686, 5.257, 10.386], [1.113, 4.209, 2.483], [4.415, 3.734, 9.082]]}}, "run_times": ["r²SCAN response to a field in our DFT code, 4 runs (97 to 99 atoms): 27 to 30 s each on one H100."]}